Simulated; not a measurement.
{"formula": "LaBiO4", "space_group": "P2_1/c", "property": "Seebeck coefficient against doping and temperature", "of": {"carriers": "electrons"}, "method": {"name": "Boltzmann equation at a constant relaxation time, on HSE06's bands with spin–orbit coupling, as our own script fitted them to its levels and r²SCAN's", "program": "The DFT code and BoltzTraP2 26.3.1", "known_error": "In our only tests with gaps over 1 eV in r²SCAN, on three oxides and TiCoSb, whose gaps reach 2.2 eV, it fell short of all 14 measured coefficients, typically by a third."}, "notes": ["BoltzTraP2 interpolated the bands from 119 k-points that symmetry leaves distinct, and misses further points near the edges by about 2 meV.", "Each mass is that of one parabolic band with as many electrons and the same conductivity or Seebeck coefficient.", "The values without an axis are for grains of all orientations side by side. In so low a symmetry the axes are the conductivity's principal ones, which are found anew at each doping and temperature.", "While one sign of carrier conducts, the coefficient depends on how the relaxation time changes with energy, and not on its length. The second set of values has scattering in proportion to the density of states, which in doped crystals missed measurements by more, nearly always falling short, and sometimes had the wrong sign.", "The highest power factor is sought among the dopings of 10¹⁷ to 10²¹ per cm³ that give the coefficient the carriers' own sign, and leave the Fermi level within 0.5 eV of the gap.", "Doping only moves the Fermi level in the static crystal's bands, which is crude at 10²¹ per cm³. Phonon drag and polarons are left out, and whether the crystal can be so doped or so heated isn't calculated.", "The remaining notes are on the crystal's structure and ground state.", "The gap in r²SCAN is typically 20 to 30% too narrow, by our tests."], "caution": "Some of these results are doubtful; see the notes after them.", "structure": {"cell": {"a": 7.945, "b": 5.706, "c": 8.001, "beta": 99.07}, "sites": [["La", "4e", 0.1429, 0.2323, 0.3959], ["Bi", "4e", 0.3375, 0.7304, 0.191], ["O", "4e", 0.1169, 0.5146, 0.1681], ["O", "4e", 0.1631, 0.5036, 0.626], ["O", "4e", 0.3283, 0.6259, 0.9365], ["O", "4e", 0.4305, 0.0958, 0.8063]], "relaxed_in": "r²SCAN", "starting_structure": "a calculated one from the Alexandria database"}, "values": {"net_doping_per_cm3": [1e+18, 1e+19, 1e+20, 1e+21], "seebeck_coefficient_microvolt_per_K": {"300 K": [-421, -230, -81, -29], "600 K": [-518, -323, -148, -52], "900 K": [-581, -384, -200, -70]}, "seebeck_coefficient_with_scattering_by_density_of_states_microvolt_per_K": {"300 K": [-365, -177, -42, -26], "600 K": [-454, -259, -87, -30], "900 K": [-509, -312, -129, -38]}, "seebeck_coefficient_by_axis_microvolt_per_K": {"best conducting": {"300 K": [-425, -234, -86, -32], "600 K": [-528, -332, -159, -58], "900 K": [-595, -399, -215, -80]}, "second": {"300 K": [-420, -229, -82, -37], "600 K": [-519, -324, -151, -60], "900 K": [-586, -389, -206, -76]}, "third": {"300 K": [-416, -225, -72, 36], "600 K": [-502, -306, -123, 38], "900 K": [-546, -348, -155, 26]}}, "conductivity_over_relaxation_time_1e18_per_ohm_m_s": {"300 K": [0.047, 0.46, 4.0, 23], "600 K": [0.041, 0.41, 3.7, 23], "900 K": [0.036, 0.36, 3.3, 22]}, "conductivity_over_relaxation_time_by_axis_1e18_per_ohm_m_s": {"best conducting": {"300 K": [0.054, 0.54, 5.0, 37], "600 K": [0.05, 0.5, 4.7, 37], "900 K": [0.046, 0.46, 4.4, 36]}, "second": {"300 K": [0.048, 0.48, 4.2, 27], "600 K": [0.043, 0.42, 3.9, 28], "900 K": [0.038, 0.37, 3.5, 27]}, "third": {"300 K": [0.037, 0.36, 3.0, 4.9], "600 K": [0.031, 0.3, 2.5, 5.0], "900 K": [0.024, 0.23, 2.0, 4.9]}}, "fermi_level_above_the_conduction_band_bottom_eV": {"300 K": [-0.06, 0.0, 0.12, 0.4], "600 K": [-0.18, -0.06, 0.1, 0.4], "900 K": [-0.33, -0.15, 0.05, 0.39]}, "conductivity_mass_in_electron_masses": {"300 K": [0.6, 0.61, 0.7, 1.2], "600 K": [0.68, 0.69, 0.76, 1.2], "900 K": [0.78, 0.79, 0.85, 1.3]}, "seebeck_mass_in_electron_masses": {"300 K": [0.57, 0.57, 0.61, 0.98], "600 K": [0.61, 0.61, 0.64, 0.87], "900 K": [0.66, 0.66, 0.69, 0.81]}, "highest_power_factor_over_relaxation_time_1e10_W_per_m_K2_s": {"300 K": 3.0, "600 K": 8.2, "900 K": 15}, "doping_at_that_power_factor_per_cm3": {"300 K": 4e+19, "600 K": 1e+20, "900 K": 3e+20}, "seebeck_coefficient_at_that_power_factor_microvolt_per_K": {"300 K": -136, "600 K": -134, "900 K": -136}, "gap_of_these_bands_eV": 2.23}, "ground_state": {"method": "r²SCAN", "program": "dft", "energy_above_hull_meV_per_atom": 0, "magnetic_order": "none"}, "notes_on_the_results": {"notes": ["The bands are r²SCAN's, corrected by a fit to HSE06's own levels at 48 k-points. Near the edges the fit misses a point that is left out of it by about 13 meV, on average.", "The bands have a gap of 2.23 eV, against a gap of 1.36 eV in r²SCAN with spin–orbit coupling. HSE06 places f bands only roughly, so these results would be unreliable if the narrow f bands of La lay near a band edge, which this calculation doesn't tell.", "Within 0.3 eV of their bottom, the conduction bands have minima at Γ (one valley). Near the valence band's top the fit misses one of HSE06's own levels by 31 meV."]}, "run_times": {"this_property": ["r²SCAN+SOC single point with band energies, 7 runs (24 atoms, 24 k-points): from 12 s (bands at 5 k-points) to 87 s (bands at 41 k-points) on 16 vCPUs, summing to 5.0 min.", "Gaussian-process model of a hybrid's correction to the bands, 4 runs: 1 to 2 s each on 4 vCPUs (AMD EPYC), summing to 6 s.", "HSE06+SOC single point with band energies, 6 runs (24 atoms, 12 k-points, light settings): from 2.1 min (bands at 6 k-points) to 2.9 min (bands at 9 k-points) on 32 vCPUs (Intel Xeon), summing to 14 min.", "BoltzTraP2, band interpolation and Boltzmann transport (24 atoms, 24 bands, 119 irreducible k-points): 6 s on 4 vCPUs (AMD EPYC).", "BoltzTraP2, band interpolation and search for valleys (24 atoms, 24 bands, 119 irreducible k-points): 3 s on 4 vCPUs (AMD EPYC).", "Together these used 8.8 vCPU-hours."]}}